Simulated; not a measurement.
{"series": "HfO2 with 4 La on cation sites and 2 anion vacancies, in a cell of 32 formula units, stress-free", "what_changes": "the dopants' arrangement", "about": "These values are gathered from the members' own records, and the series may have further members that aren't given here. A pair of members is compared in the methods that have both. The methods disagree on it if two put it in opposite orders, each by more than any stated margin, and it's otherwise too close to tell if one is within that margin. Signs are counted likewise. A percentage is null where the mean size is within the margin. Agreement between methods doesn't show that they're right.", "quantities": [{"quantity": "the monoclinic (P2₁/c) phase's energy over the polar phase's, in meV per formula unit", "methods_and_checks": ["DFT, from structures that the learned potential PET-MAD proposed. Each semilocal functional has its own relaxations, and any other method is a single point on those of r²SCAN+rVV10. The nearest checks against measurements follow, for r²SCAN+rVV10. The tetragonal phase's energy over the monoclinic's at 0 K, against the heats of that change in hot HfO2 and ZrO2: 28% too high on 2 values (mark 30%); the change is 98% off. This missed our marks. Whether the dopants with which one lab found a high remanent polarisation (Y, La, Sr, Ba, Nd, Sm and Er) favour polar over monoclinic HfO2, at 6.25%, more than those with a low one (Al, Ga, In, Mg, Co and Ni): 42 of 42 pairs go the right way. This met our marks. The order within either group wasn't tested. Which way HfO2's phases move with more Y, Sr, Ba, Mg or Ce, against experiment: 5 of 6 go the right way. This met our marks. The wrong one is Mg's."], "members": [{"member": "in quasi-random arrangement 1", "r²SCAN": -18.7, "PBEsol": -17.4, "LDA": -2.9, "HSE06": -29.4}, {"member": "in quasi-random arrangement 2", "note": "Its own record lists a doubt. Of two searches for the stress-free polar phase, before any neutral vacancy was added, the less distorted cell was kept, which lay 24% of the way to another phase or variant. The other, at 34%, was 24 meV per formula unit lower in r²SCAN+rVV10.", "r²SCAN": -11.1, "PBEsol": -10.8, "LDA": 0.0, "HSE06": -17.0}, {"member": "in quasi-random arrangement 3", "r²SCAN": -23.9, "PBEsol": -23.5, "LDA": -14.6, "HSE06": -27.1}, {"member": "clustered on neighbouring sites", "note": "Its own record lists a doubt. The cell that is listed as the polar phase is strongly distorted, and lies 27% of the way to the tetragonal phase.", "r²SCAN": -18.9, "PBEsol": -17.7, "LDA": -7.5}, {"member": "filling adjacent cation planes in turn, normal to the polar phase's a axis", "r²SCAN": -36.1, "PBEsol": -32.8, "LDA": -22.3, "HSE06": -41.4}, {"member": "filling adjacent cation planes in turn, normal to the polar phase's b axis", "r²SCAN": -29.9, "PBEsol": -25.3, "LDA": -14.4}, {"member": "filling adjacent cation planes in turn, normal to the polar phase's c axis", "note": "Its own record lists a doubt. The cell that is listed as the polar phase is strongly distorted, and lies 31% of the way to the antipolar phase.", "r²SCAN": -11.3, "PBEsol": -5.0, "LDA": 11.1, "HSE06": -19.3}]}, {"quantity": "the tetragonal (P4₂/nmc) phase's energy over the polar phase's, in meV per formula unit", "methods_and_checks": ["DFT, from structures that the learned potential PET-MAD proposed. Each semilocal functional has its own relaxations, and any other method is a single point on those of r²SCAN+rVV10. The nearest checks against measurements follow, for r²SCAN+rVV10. The tetragonal phase's energy over the monoclinic's at 0 K, against the heats of that change in hot HfO2 and ZrO2: 28% too high on 2 values (mark 30%); the change is 98% off. This missed our marks. Whether the dopants with which one lab found a high remanent polarisation (Y, La, Sr, Ba, Nd, Sm and Er) favour polar over monoclinic HfO2, at 6.25%, more than those with a low one (Al, Ga, In, Mg, Co and Ni): 42 of 42 pairs go the right way. This met our marks. The order within either group wasn't tested. Which way HfO2's phases move with more Y, Sr, Ba, Mg or Ce, against experiment: 5 of 6 go the right way. This met our marks. The wrong one is Mg's."], "members": [{"member": "in quasi-random arrangement 1", "note": "In r²SCAN+rVV10 the tetragonal cell is nearer to the cubic phase than to the tetragonal one. Its own record lists a doubt. The cell that is listed as tetragonal is so only on average. It has distorted with the cell's own period, and only 48% of the Hf and Zr that could have eight bonds keep them. An undistorted tetragonal phase would lie higher.", "r²SCAN": -9.6, "PBEsol": -16.0, "LDA": -25.6, "HSE06": -15.1}, {"member": "in quasi-random arrangement 2", "note": "Its own record lists a doubt. Of two searches for the stress-free polar phase, before any neutral vacancy was added, the less distorted cell was kept, which lay 24% of the way to another phase or variant. The other, at 34%, was 24 meV per formula unit lower in r²SCAN+rVV10. The cell that is listed as tetragonal is so only on average. It has distorted with the cell's own period, and only 19% of the Hf and Zr that could have eight bonds keep them. An undistorted tetragonal phase would lie higher.", "r²SCAN": -62.1, "PBEsol": -62.3, "LDA": -73.0, "HSE06": -61.8}, {"member": "in quasi-random arrangement 3", "note": "Its own record lists a doubt. The cell that is listed as tetragonal is so only on average. It has distorted with the cell's own period, and only 38% of the Hf and Zr that could have eight bonds keep them. An undistorted tetragonal phase would lie higher.", "r²SCAN": -31.9, "PBEsol": -35.4, "LDA": -43.9, "HSE06": -34.2}, {"member": "clustered on neighbouring sites", "note": "Its own record lists a doubt. The cell that is listed as the polar phase is strongly distorted, and lies 27% of the way to the tetragonal phase. The cell that is listed as tetragonal is so only on average. It has distorted with the cell's own period, and only 19% of the Hf and Zr that could have eight bonds keep them. An undistorted tetragonal phase would lie higher.", "PBEsol": -17.1, "LDA": -22.8, "HSE06": -15.6}, {"member": "filling adjacent cation planes in turn, normal to the polar phase's a axis", "note": "Its own record lists a doubt. The cell that is listed as tetragonal is so only on average. It has distorted with the cell's own period, and only 43% of the Hf and Zr that could have eight bonds keep them. An undistorted tetragonal phase would lie higher. In r²SCAN, the tetragonal phase distorted past our own limits for counting it as that phase.", "PBEsol": -33.4, "LDA": -41.3, "HSE06": -34.1}, {"member": "filling adjacent cation planes in turn, normal to the polar phase's b axis", "note": "Its own record lists a doubt. The cell that is listed as tetragonal is so only on average. It has distorted with the cell's own period, and only 33% of the Hf and Zr that could have eight bonds keep them. An undistorted tetragonal phase would lie higher.", "r²SCAN": -6.4, "PBEsol": -11.3, "LDA": -20.8, "HSE06": -9.1}, {"member": "filling adjacent cation planes in turn, normal to the polar phase's c axis", "note": "Its own record lists a doubt. The cell that is listed as the polar phase is strongly distorted, and lies 31% of the way to the antipolar phase. The cell that is listed as tetragonal is so only on average. It has distorted with the cell's own period, and only 48% of the Hf and Zr that could have eight bonds keep them. An undistorted tetragonal phase would lie higher.", "r²SCAN": -25.8, "PBEsol": -22.5, "LDA": -26.5, "HSE06": -28.0}]}, {"quantity": "the polar phase's gap, in eV", "methods_and_checks": ["DFT, from structures that the learned potential PET-MAD proposed. Each semilocal functional has its own relaxations, and any other method is a single point on those of r²SCAN+rVV10. The gap counts a defect's level. The nearest checks against measurements follow. The HSE06 gap, against a film of Hf0.5Zr0.5O2: 6% too high on 1 value (mark 10%). This met our marks."], "members": [{"member": "in quasi-random arrangement 1", "r²SCAN+rVV10": 4.49, "r²SCAN": 4.52, "PBEsol": 3.98, "LDA": 3.92, "HSE06": 5.64}, {"member": "in quasi-random arrangement 2", "note": "Its own record lists a doubt. Of two searches for the stress-free polar phase, before any neutral vacancy was added, the less distorted cell was kept, which lay 24% of the way to another phase or variant. The other, at 34%, was 24 meV per formula unit lower in r²SCAN+rVV10.", "r²SCAN+rVV10": 4.34, "r²SCAN": 4.4, "PBEsol": 3.85, "LDA": 3.81, "HSE06": 5.47}, {"member": "in quasi-random arrangement 3", "r²SCAN+rVV10": 4.08, "r²SCAN": 4.12, "PBEsol": 3.62, "LDA": 3.61, "HSE06": 5.21}, {"member": "clustered on neighbouring sites", "note": "Its own record lists a doubt. The cell that is listed as the polar phase is strongly distorted, and lies 27% of the way to the tetragonal phase.", "r²SCAN+rVV10": 4.56, "r²SCAN": 4.6, "PBEsol": 4.06, "LDA": 4.02, "HSE06": 5.72}, {"member": "filling adjacent cation planes in turn, normal to the polar phase's a axis", "r²SCAN+rVV10": 4.19, "r²SCAN": 4.23, "PBEsol": 3.76, "LDA": 3.73, "HSE06": 5.34}, {"member": "filling adjacent cation planes in turn, normal to the polar phase's b axis", "r²SCAN+rVV10": 3.8, "r²SCAN": 3.9, "PBEsol": 3.48, "LDA": 3.42, "HSE06": 4.97}, {"member": "filling adjacent cation planes in turn, normal to the polar phase's c axis", "note": "Its own record lists a doubt. The cell that is listed as the polar phase is strongly distorted, and lies 31% of the way to the antipolar phase.", "r²SCAN+rVV10": 4.19, "r²SCAN": 4.24, "PBEsol": 3.73, "LDA": 3.7, "HSE06": 5.34}], "agreement": {"margin": 0.03, "all methods": {"on_each_member's_sign": {"agree": 7, "disagree": 0}, "on_each_pair's_order": {"agree": 20, "disagree": 0, "too_close_to_tell": 1}}, "r²SCAN against r²SCAN+rVV10": {"on_each_member's_sign": {"agree": 7, "disagree": 0}, "on_each_pair's_order": {"agree": 20, "disagree": 0, "too_close_to_tell": 1}, "mean_difference": 0.0514, "mean_absolute_difference_as_percent_of_the_mean_size": 1.2, "mean_absolute_difference_in_changes_between_members_as_percent_of_their_mean_size": 8.0}, "PBEsol against r²SCAN+rVV10": {"on_each_member's_sign": {"agree": 7, "disagree": 0}, "on_each_pair's_order": {"agree": 20, "disagree": 0, "too_close_to_tell": 1}, "mean_difference": -0.453, "mean_absolute_difference_as_percent_of_the_mean_size": 10.7, "mean_absolute_difference_in_changes_between_members_as_percent_of_their_mean_size": 22.8}, "LDA against r²SCAN+rVV10": {"on_each_member's_sign": {"agree": 7, "disagree": 0}, "on_each_pair's_order": {"agree": 20, "disagree": 0, "too_close_to_tell": 1}, "mean_difference": -0.491, "mean_absolute_difference_as_percent_of_the_mean_size": 11.6, "mean_absolute_difference_in_changes_between_members_as_percent_of_their_mean_size": 24.3}, "HSE06 against r²SCAN+rVV10": {"on_each_member's_sign": {"agree": 7, "disagree": 0}, "on_each_pair's_order": {"agree": 20, "disagree": 0, "too_close_to_tell": 1}, "mean_difference": 1.15, "mean_absolute_difference_as_percent_of_the_mean_size": 27.1, "mean_absolute_difference_in_changes_between_members_as_percent_of_their_mean_size": 5.5}}}, {"quantity": "the barrier to uniform reversal by the tetragonal structure, in meV per formula unit", "methods_and_checks": ["DFT, from structures that the learned potential PET-MAD proposed. Each semilocal functional has its own relaxations, and any other method is a single point on those of r²SCAN+rVV10. A barrier is its top over the starting state, so it leaves out the larger climb from any lower structure on the way. Barriers have no measured values. The nearest checks against measurements follow, for r²SCAN+rVV10. The steepest slope of a uniform reversal's energy against its polarisation, on the route where it's least, against the coercive fields along c of (111) HfO2 films with Ce, Y or Zr: 7.7 times as large on 5 values (mark 50%). This missed our marks. Films switch by nuclei and moving walls."], "members": [{"member": "in quasi-random arrangement 1", "note": "No value, as the reversed state relaxed to a structure nearer to the tetragonal phase."}, {"member": "in quasi-random arrangement 2", "note": "Its own record lists a doubt. Of two searches for the stress-free polar phase, before any neutral vacancy was added, the less distorted cell was kept, which lay 24% of the way to another phase or variant. The other, at 34%, was 24 meV per formula unit lower in r²SCAN+rVV10. In LDA, the reversed state of the route by the tetragonal structure relaxed to a structure nearer to the cubic phase.", "r²SCAN+rVV10": 31.1, "r²SCAN": 34.2, "PBEsol": 26.3, "HSE06": 29.9}, {"member": "in quasi-random arrangement 3", "note": "No value, as the reversed state relaxed to a structure nearer to the tetragonal phase."}, {"member": "clustered on neighbouring sites", "note": "Its own record lists a doubt. The cell that is listed as the polar phase is strongly distorted, and lies 27% of the way to the tetragonal phase.", "r²SCAN": 18.3, "PBEsol": 12.6, "LDA": 8.9, "HSE06": 14.9}, {"member": "filling adjacent cation planes in turn, normal to the polar phase's a axis", "note": "No value, as the reversed state distorted past our own limits for counting it as that phase, or changed its variant."}, {"member": "filling adjacent cation planes in turn, normal to the polar phase's b axis", "note": "No value, as the reversed state distorted past our own limits for counting it as that phase, or changed its variant."}, {"member": "filling adjacent cation planes in turn, normal to the polar phase's c axis", "note": "Its own record lists a doubt. The cell that is listed as the polar phase is strongly distorted, and lies 31% of the way to the antipolar phase.", "r²SCAN": 107.2, "PBEsol": 104.1, "LDA": 111.7, "HSE06": 99.6}]}, {"quantity": "the barrier to uniform reversal across the cation planes, in meV per formula unit", "methods_and_checks": ["DFT, from structures that the learned potential PET-MAD proposed. Each semilocal functional has its own relaxations, and any other method is a single point on those of r²SCAN+rVV10. A barrier is its top over the starting state, so it leaves out the larger climb from any lower structure on the way. Barriers have no measured values. The nearest checks against measurements follow, for r²SCAN+rVV10. The steepest slope of a uniform reversal's energy against its polarisation, on the route where it's least, against the coercive fields along c of (111) HfO2 films with Ce, Y or Zr: 7.7 times as large on 5 values (mark 50%). This missed our marks. Films switch by nuclei and moving walls."], "members": [{"member": "in quasi-random arrangement 1", "note": "Its own record lists a doubt. On the route across the cation planes, in r²SCAN+rVV10, r²SCAN, PBEsol and LDA, an atom ends on another site than its own, as when it fills a vacancy. That hop is part of the route's energies and of the charge that it moves.", "r²SCAN+rVV10": 184.9, "r²SCAN": 188.6, "PBEsol": 178.2, "LDA": 185.1, "HSE06": 200.4}, {"member": "in quasi-random arrangement 2", "note": "No value, as the reversed state relaxed to a structure nearer to the tetragonal phase."}, {"member": "in quasi-random arrangement 3", "r²SCAN+rVV10": 179.3, "r²SCAN": 185.4, "PBEsol": 173.6, "LDA": 178.0, "HSE06": 199.4}, {"member": "clustered on neighbouring sites", "note": "Its own record lists a doubt. The cell that is listed as the polar phase is strongly distorted, and lies 27% of the way to the tetragonal phase.", "r²SCAN": 238.1, "PBEsol": 221.1, "LDA": 223.4, "HSE06": 255.1}, {"member": "filling adjacent cation planes in turn, normal to the polar phase's a axis", "note": "Its own record lists a doubt. On the route across the cation planes, in r²SCAN+rVV10, r²SCAN, PBEsol and LDA, an atom ends on another site than its own, as when it fills a vacancy. That hop is part of the route's energies and of the charge that it moves.", "r²SCAN+rVV10": 173.8, "r²SCAN": 180.7, "PBEsol": 171.9, "LDA": 171.6, "HSE06": 196.0}, {"member": "filling adjacent cation planes in turn, normal to the polar phase's b axis", "note": "Its own record lists a doubt. On the route across the cation planes, in r²SCAN+rVV10, r²SCAN, PBEsol and LDA, an atom ends on another site than its own, as when it fills a vacancy. That hop is part of the route's energies and of the charge that it moves.", "r²SCAN+rVV10": 134.1, "r²SCAN": 141.5, "PBEsol": 134.6, "LDA": 135.0, "HSE06": 157.2}, {"member": "filling adjacent cation planes in turn, normal to the polar phase's c axis", "note": "No value, as the reversed state distorted past our own limits for counting it as that phase, or changed its variant."}]}, {"quantity": "the barrier on the lowest free path found, in meV per formula unit", "methods_and_checks": ["DFT, from structures that the learned potential PET-MAD proposed. Each semilocal functional has its own relaxations, and any other method is a single point on those of r²SCAN+rVV10. A barrier is its top over the starting state, so it leaves out the larger climb from any lower structure on the way. On a free path the rows of atoms needn't reverse in step, so its barrier depends on the cell's size. The main method is r²SCAN+rVV10. The other methods have only the saddle that is highest in the main one. Barriers have no measured values. The nearest checks against measurements follow, for r²SCAN+rVV10. The steepest slope of a uniform reversal's energy against its polarisation, on the route where it's least, against the coercive fields along c of (111) HfO2 films with Ce, Y or Zr: 7.7 times as large on 5 values (mark 50%). This missed our marks. Films switch by nuclei and moving walls."], "members": [{"member": "in quasi-random arrangement 1", "note": "Not every route had a reversed state to search towards. The free path began as the route across the cation planes. Its own record lists a doubt. On the route across the cation planes, in r²SCAN+rVV10, r²SCAN, PBEsol and LDA, an atom ends on another site than its own, as when it fills a vacancy. That hop is part of the route's energies and of the charge that it moves.", "r²SCAN+rVV10": 88.8, "r²SCAN": 86.8, "PBEsol": 84.5, "LDA": 92.1, "HSE06": 88.0}, {"member": "in quasi-random arrangement 2", "note": "Not every route had a reversed state to search towards. Its own record lists a doubt. Of two searches for the stress-free polar phase, before any neutral vacancy was added, the less distorted cell was kept, which lay 24% of the way to another phase or variant. The other, at 34%, was 24 meV per formula unit lower in r²SCAN+rVV10. In LDA no saddle was found near the free path's top, so it has no value there.", "r²SCAN+rVV10": 24.0, "r²SCAN": 24.3, "PBEsol": 20.5, "HSE06": 21.6}, {"member": "in quasi-random arrangement 3", "note": "Not every route had a reversed state to search towards. The free path began as the route with the layers changing roles. Its own record lists a doubt. On the route with the layers changing roles, in r²SCAN+rVV10, r²SCAN, PBEsol and LDA, an atom ends on another site than its own, as when it fills a vacancy. That hop is part of the route's energies and of the charge that it moves. ", "r²SCAN": 30.7, "PBEsol": 33.1, "LDA": 39.2, "HSE06": 31.1}, {"member": "clustered on neighbouring sites", "note": "Not every route had a reversed state to search towards. Its own record lists a doubt. The cell that is listed as the polar phase is strongly distorted, and lies 27% of the way to the tetragonal phase.", "r²SCAN": 8.7, "PBEsol": 4.7, "LDA": 1.7, "HSE06": 5.5}, {"member": "filling adjacent cation planes in turn, normal to the polar phase's a axis", "note": "Not every route had a reversed state to search towards.", "r²SCAN+rVV10": 57.5, "r²SCAN": 52.0, "PBEsol": 52.7, "LDA": 58.0, "HSE06": 49.8}, {"member": "filling adjacent cation planes in turn, normal to the polar phase's b axis", "note": "Not every route had a reversed state to search towards. The free path began as the route across the cation planes. Its own record lists a doubt. On the route across the cation planes, in r²SCAN+rVV10, r²SCAN, PBEsol and LDA, an atom ends on another site than its own, as when it fills a vacancy. That hop is part of the route's energies and of the charge that it moves.", "r²SCAN+rVV10": 50.5, "r²SCAN": 48.6, "PBEsol": 46.5, "LDA": 50.2, "HSE06": 53.3}, {"member": "filling adjacent cation planes in turn, normal to the polar phase's c axis", "note": "Not every route had a reversed state to search towards. Its own record lists a doubt. The cell that is listed as the polar phase is strongly distorted, and lies 31% of the way to the antipolar phase.", "r²SCAN": 98.8, "PBEsol": 94.4, "LDA": 100.8, "HSE06": 92.3}]}, {"quantity": "the polarisation that reverses by the tetragonal structure, in μC/cm²", "methods_and_checks": ["DFT, from structures that the learned potential PET-MAD proposed. Each semilocal functional has its own relaxations, and any other method is a single point on those of r²SCAN+rVV10. The nearest checks against measurements follow, for r²SCAN+rVV10. The polarisation by the tetragonal route, against spontaneous ones inferred from Y-doped HfO2 films: 12% off on 3 values (mark 20%). This met our marks. That polarisation, against √3 times the remanent one of (111) HfO2 films with Ce, Y or Zr: 2.1 times as large on 5 values (mark 20%); the changes are 46% off; 2 of 2 go the right way. This missed our marks. A remanent value counts only the part of a film that is polar and switches."], "members": [{"member": "in quasi-random arrangement 1", "note": "No value, as the reversed state relaxed to a structure nearer to the tetragonal phase."}, {"member": "in quasi-random arrangement 2", "note": "Its own record lists a doubt. Of two searches for the stress-free polar phase, before any neutral vacancy was added, the less distorted cell was kept, which lay 24% of the way to another phase or variant. The other, at 34%, was 24 meV per formula unit lower in r²SCAN+rVV10. In LDA, the reversed state of the route by the tetragonal structure relaxed to a structure nearer to the cubic phase.", "r²SCAN+rVV10": 39.7, "r²SCAN": 38.7, "PBEsol": 39.2}, {"member": "in quasi-random arrangement 3", "note": "No value, as the reversed state relaxed to a structure nearer to the tetragonal phase."}, {"member": "clustered on neighbouring sites", "note": "Its own record lists a doubt. The cell that is listed as the polar phase is strongly distorted, and lies 27% of the way to the tetragonal phase.", "r²SCAN": 37.7, "PBEsol": 38.4, "LDA": 39.1}, {"member": "filling adjacent cation planes in turn, normal to the polar phase's a axis", "note": "No value, as the reversed state distorted past our own limits for counting it as that phase, or changed its variant."}, {"member": "filling adjacent cation planes in turn, normal to the polar phase's b axis", "note": "No value, as the reversed state distorted past our own limits for counting it as that phase, or changed its variant."}, {"member": "filling adjacent cation planes in turn, normal to the polar phase's c axis", "note": "Its own record lists a doubt. The cell that is listed as the polar phase is strongly distorted, and lies 31% of the way to the antipolar phase.", "r²SCAN": 38.8, "PBEsol": 40.0, "LDA": 41.2}]}, {"quantity": "the polarisation that reverses across the cation planes, in μC/cm²", "methods_and_checks": ["DFT, from structures that the learned potential PET-MAD proposed. Each semilocal functional has its own relaxations, and any other method is a single point on those of r²SCAN+rVV10. The nearest checks against measurements follow, for r²SCAN+rVV10. The polarisation by the tetragonal route, against spontaneous ones inferred from Y-doped HfO2 films: 12% off on 3 values (mark 20%). This met our marks. That polarisation, against √3 times the remanent one of (111) HfO2 films with Ce, Y or Zr: 2.1 times as large on 5 values (mark 20%); the changes are 46% off; 2 of 2 go the right way. This missed our marks. A remanent value counts only the part of a film that is polar and switches."], "members": [{"member": "in quasi-random arrangement 1", "note": "Its own record lists a doubt. On the route across the cation planes, in r²SCAN+rVV10, r²SCAN, PBEsol and LDA, an atom ends on another site than its own, as when it fills a vacancy. That hop is part of the route's energies and of the charge that it moves.", "r²SCAN+rVV10": 74.2, "r²SCAN": 74.9, "PBEsol": 74.5, "LDA": 75.0}, {"member": "in quasi-random arrangement 2", "note": "No value, as the reversed state relaxed to a structure nearer to the tetragonal phase."}, {"member": "in quasi-random arrangement 3", "r²SCAN+rVV10": 75.5, "r²SCAN": 75.5, "PBEsol": 75.5, "LDA": 77.4}, {"member": "clustered on neighbouring sites", "note": "Its own record lists a doubt. The cell that is listed as the polar phase is strongly distorted, and lies 27% of the way to the tetragonal phase.", "r²SCAN": 81.0, "PBEsol": 81.3, "LDA": 82.7}, {"member": "filling adjacent cation planes in turn, normal to the polar phase's a axis", "note": "Its own record lists a doubt. On the route across the cation planes, in r²SCAN+rVV10, r²SCAN, PBEsol and LDA, an atom ends on another site than its own, as when it fills a vacancy. That hop is part of the route's energies and of the charge that it moves.", "r²SCAN+rVV10": 62.1, "r²SCAN": 62.6, "PBEsol": 62.1, "LDA": 62.9}, {"member": "filling adjacent cation planes in turn, normal to the polar phase's b axis", "note": "Its own record lists a doubt. On the route across the cation planes, in r²SCAN+rVV10, r²SCAN, PBEsol and LDA, an atom ends on another site than its own, as when it fills a vacancy. That hop is part of the route's energies and of the charge that it moves.", "r²SCAN+rVV10": 65.0, "r²SCAN": 67.0, "PBEsol": 65.5, "LDA": 64.7}, {"member": "filling adjacent cation planes in turn, normal to the polar phase's c axis", "note": "No value, as the reversed state distorted past our own limits for counting it as that phase, or changed its variant."}]}]}